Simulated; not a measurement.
{"material": "amorphous Si₀.₇Ta₀.₃O₂.₁₅ on InP", "family": "amorphous insulators on silicon, germanium and other cubic channels", "design": {"channel": "InP", "host": "Si", "guest": "Ta", "share": 0.3, "nitrogen": 0}, "what": "band alignment of amorphous Si₀.₇Ta₀.₃O₂.₁₅ and InP(001), as the mean of 10 stacks", "method": "A stack is periodic, with two abrupt interfaces on InP(001), and has no native oxide, interlayer, hydrogen or fixed charge. Both of the channel's faces end in In. The insulator has just enough extra anions to take the electrons of the faces' cut bonds. The insulator was melted and quenched between the faces by the learned potential PET-MAD, with every mass set to 25 u, under restraints that keep the channel whole, its back bonds free of anions, the anions apart and the film unpolarised. Then r²SCAN relaxed it for up to about eight steps at one k-point, with the channel's inner planes held, and lined up the two sides by the potentials at their atoms. The insulator's edges are medians over 6 cells of the glass alone, which PET-MAD quenched and r²SCAN relaxed. They are from PBE0 with 1/ε∞ of exact exchange, in one snapshot of PET-MAD's zero-point and 300 K vibrations. The channel's edges are HSE06's at r²SCAN's lattice, with the valence edge raised as spin–orbit coupling raises r²SCAN's. The code is our DFT code, but for the channel's lattice and spin–orbit shift and the glass's ε∞, which are VASP's. The optical permittivity is from r²SCAN in VASP.", "check_against_measurements": {"summary": "This method failed its check, against internal photoemission from one group on 12 channels and photoemission from seven groups on silicon. Between channels, a change in the insulator's conduction edge over the channel's valence edge was 0.68 eV off (root mean square), where 0.5 was allowed and predicting no change gives 0.70. A change of insulator was 0.69 eV off for electrons, against 0.64, and 0.87 for holes, against 0.92. Without silica, both were about twice as far off as predicting no change. Against internal photoemission, the conduction edges of insulators other than silica lay 0.5 eV too low on silicon, on average, and 0.5 eV too high on germanium. Barriers for holes were 0.7 eV too high on average, and Al₂O₃'s and HfO₂'s on silicon 0.9 to 2.3 eV too high. Nine of the alloy channels weren't compared, SiGe among them. The channel's gap, which the barrier for electrons subtracts, is unchecked, as are the density, the permittivity and the bonds.", "properties": {}}, "caveats": ["The potential feels no long-range field, and it sets where the ions near the interface end up, and so the interface's dipole. Melting eight pairs again in r²SCAN moved their mean barriers by up to 0.7 eV, and the standard errors leave that out.", "A stack has a gap if r²SCAN gives it over 0.3 eV at its one k-point. The others are averaged in, and the mean is unsound if they are the majority.", "By our own rule, a cell is partly crystallised if its cations' strongest Bragg peak is over half a perfect crystal's. Glassy ones have 0.15 to 0.4 of it, and some lie between.", "The hybrid's gaps of these glasses can miss those of real films by about 2 eV either way. Silica's is 9.9 eV against a measured 8.9 (Afanas'ev and Stesmans, 2000)."], "percent_of_stacks_with_a_gap": 100.0, "channel_gap_ev": 1.329, "values": {"electron_barrier_ev": 2.918, "hole_barrier_ev": 3.788, "insulator_gap_ev": 8.035, "density_g_cm3": 3.648, "optical_permittivity": 2.543}, "standard_errors_of_sampling": {"electron_barrier_ev": 0.183, "hole_barrier_ev": 0.179, "insulator_gap_ev": 0.074, "density_g_cm3": 0.043, "optical_permittivity": 0.04}, "standard_deviation_between_stacks_ev": 0.551, "with_the_glass_edges_from": {"r2scan": {"electron_barrier_ev": 1.719, "hole_barrier_ev": 1.777}, "hse06": {"electron_barrier_ev": 2.031, "hole_barrier_ev": 2.57}, "dielectric_dependent_pbe0_at_rest": {"electron_barrier_ev": 2.923, "hole_barrier_ev": 3.891}}, "partly_crystallised_but_counted_with_the_rest": {"stacks": "0 of 10", "cells_of_the_glass": "0 of 6"}, "definitions": "The barrier for holes is the channel's valence edge less the insulator's, and that for electrons is the insulator's conduction edge less the channel's. By our own rule, the glass's valence edge passes over one filled level for every 20 anions, which in oxides usually puts it 0.2 to 0.7 eV under the highest, and with nitrogen can put it further. Its conduction edge passes over up to as many empty levels that are spread over fewer than ten atoms.", "run_times": ["r²SCAN and HSE06 on the channel's crystal in our DFT code (8 atoms): 28 s on 16 vCPUs (AMD EPYC).", "melt, quench and vibrations of the glass with PET-MAD, 6 runs (107 atoms): 2,480 to 3,565 s each on 4 vCPUs (AMD EPYC).", "r²SCAN relaxation of the glass in our DFT code, 6 runs (107 atoms): 156 to 542 s each on 16 vCPUs (Intel Xeon).", "levels of the glass in our DFT code, once with HSE06 and twice with dielectric-dependent PBE0, 6 runs (107 atoms): 221 to 719 s each on 16 vCPUs (AMD EPYC, Intel Xeon).", "melt and quench of the insulator on the channel with PET-MAD, 10 runs (248 atoms): 634 to 2,780 s each on 16 vCPUs (AMD EPYC, Intel Xeon).", "r²SCAN relaxation of the stack in our DFT code, 10 runs (248 atoms): 253 to 411 s each on 16 vCPUs (AMD EPYC, Intel Xeon)."]}